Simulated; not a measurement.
{"formula": "Ho6CoTe2", "space_group": "P-62m", "property": "magnetic ground state among collinear orders", "method": {"name": "r²SCAN+rVV10", "program": "our DFT code", "known_error": "On metals of V to Ni other than oxides and halides in our tests, it told rightly whether a magnet has a net moment or is an antiferromagnet in 82 of 96, made strong magnets' net moments 14% too large on average, and gave moments to 13 of 22 that have no magnetic order. Its competing phases and elements may have used one too. Put on one zero, their energies agreed within 0.13 meV per atom in nine of ten, but about one magnetic run in fifty ended in another state."}, "notes": ["The moments are spins alone, and a site's is that within a sphere whose radius is about 0.4 of its atom's shortest bond.", "A label such as Ho1 counts that element's sites, in the structure's order.", "The values with spin–orbit coupling rest on a further run, with no atom moved and the spins started along c. All the others leave it out. That run, and the one without it on the same k-points, are VASP's in r²SCAN, since our DFT code can't add it with our PAW files that hold 4f electrons in the core. VASP's hold them there too.", "Moments that are too large can reverse the polarisation's sign, as they do in iron.", "Ho is calculated as trivalent, with its 4f electrons held in the core, so their moment and levels are left out. Its PAW file is pslibrary's, regenerated with an added f projector that was set by agreement with VASP.", "In our tests, without rVV10, r²SCAN made most magnetic metals' net moments too large, a few by over half. A weak moment can be several times too large, and even a large one may not be real.", "The ground state's values with spin–orbit coupling are our DFT code's without it, plus the changes that VASP finds in r²SCAN, since our DFT code can't add it with our PAW files that hold 4f electrons in the core."], "caution": "Some of these results are doubtful; see the notes after them.", "values": {"magnetic_order_without_4f_moments": "ferromagnetic", "kind_of_order_is_decided_in_this_method": false, "net_moment_without_4f_moments_μB_per_formula_unit": 2.06, "magnetisation_without_4f_moments_T": 0.11, "site_moments_without_4f_moments_μB": {"Ho1": 0.12, "Co": 0.97}, "spin_polarisation_at_fermi_level_percent_without_4f_moments": -13, "with_spin_orbit": {"sizes_of_spin_moments_without_4f_moments_μB": {"Co": 0.76}, "net_spin_moment_without_4f_moments_μB_per_formula_unit": 1.72}, "without_it_on_the_same_k_points": {"sizes_of_spin_moments_without_4f_moments_μB": {"Co": 1.0}, "net_spin_moment_without_4f_moments_μB_per_formula_unit": 1.99}, "list_of_orders": [{"order": "parallel spins", "energy_meV_per_magnetic_atom": 0}, {"order": "spins opposed in none of the Co–Co pairs at 3.91 Å and 2/3 at 8.21 Å", "energy_meV_per_magnetic_atom": 8.1}, {"order": "spins opposed in half of the Co–Co pairs at 3.91 Å and none at 8.21 Å", "energy_meV_per_magnetic_atom": 22}, {"order": "spins opposed in all of the Co–Co pairs at 3.91 Å and none at 8.21 Å (0.7 μB on Co)", "energy_meV_per_magnetic_atom": 50}]}, "structure": {"cell": {"a": 8.214, "c": 3.91}, "sites": [["Ho", "3f", 0.3986, 0, 0], ["Ho", "3g", 0.7652, 0, 0.5], ["Co", "1a", 0, 0, 0], ["Te", "2d", "1/3", "2/3", 0.5]], "relaxed_in": "r²SCAN+rVV10", "starting_structure": "a calculated one from the Materials Project"}, "ground_state": {"method": "r²SCAN+rVV10", "program": "our DFT code", "energy_above_hull_meV_per_atom": null}, "notes_on_the_results": {"notes": ["By their coarse meshes of k-points, the list's energies can be several meV off.", "The polarisation is averaged over about 0.1 eV, and is negative since it favours the minority spin.", "The magnetic order is undecided, since the lowest states are too close to rank with confidence. One of them has opposed spins and no net moment, and the values are for another.", "This is the lowest state found from six collinear starts. The list's distances and energies, per Co, are from rougher runs with fewer k-points, on the structure relaxed from parallel spins. With the full k-points, and relaxed only where that promised a gain, the best other state lies 2.5 meV per Co higher. The list leaves out further states, from +52 up.", "Its lanthanide's own metal may have a lower magnetic order or stacking than we have counted, which could raise the energy above the hull slightly."]}}